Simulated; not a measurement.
{"formula": "RbAuSb", "space_group": "Imma", "property": "band gap", "method": {"name": "HSE06, without phonons or spin–orbit coupling, but for the values that name the coupling", "program": "dft", "known_error": "In our tests HSE06 closed several narrow gaps, of up to 0.3 eV, and an optical one of 0.75 eV. A zero can also be false where the real crystal has a lower symmetry."}, "values": {"band_gap_eV": 0.0, "band_gap_with_spin_orbit_eV": 0.0}, "structure": {"cell": {"a": 6.232, "b": 6.749, "c": 9.203}, "sites": [["Rb", "4e", 0, 0.25, 0.3825], ["Au", "4a", 0, 0, 0], ["Sb", "4e", 0, 0.25, 0.781]], "relaxed_in": "r²SCAN+rVV10", "starting_structure": "a guess, made by putting other elements into another crystal's structure, and relaxing or resizing it with learned potentials"}, "ground_state": {"method": "r²SCAN+rVV10", "program": "dft", "energy_above_hull_meV_per_atom": 35, "band_gap_eV": 0.0, "band_gap_with_spin_orbit_eV": 0.0, "magnetic_order": "none"}, "notes_on_the_results": {"notes": ["The valence and conduction bands overlap, by at least 0.41 eV.", "When HSE06 is made self-consistent with spin–orbit coupling, any gap is still under 0.05 eV.", "The remaining notes are on the crystal's structure and ground state.", "The crystal lies 35 meV per atom above another structure of this formula, one from our own calculations in space group Cmcm."]}, "run_times": {"this_property": ["HSE06 single point with band energies (6 atoms, 75 k-points, bands at 7 k-points): 10 s on 16 vCPUs (AMD EPYC).", "HSE06+SOC single point with band energies (6 atoms, 75 k-points, bands at 2 k-points): 68 s on 16 vCPUs (AMD EPYC).", "Together these used 21 vCPU-minutes."]}}